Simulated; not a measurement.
{"formula": "AgCuHgSiSe4", "space_group": "I-4", "property": "point defect", "of": {"defect": "Sr on Ag's site"}, "method": {"name": "DD-RSH-CAM supercell at one k-point, with the atoms held where r²SCAN left them after a search in PBEsol, and corrected for its size", "program": "VASP 6.6.1, with our DFT code for the band gap and the permittivities, and pydefect 0.10.1 for the correction", "known_error": "Seventeen donors' levels were 0.19 eV from measured ones on average, but the six deeper than 0.1 eV were 0.4 off and the worst 1.7."}, "notes": ["Those differ slightly, which adds to the error of any difference between the runs, and can by itself fail a check.", "A shallow level's depth isn't the hybrid's own, since the model takes its mass and permittivity from the study in r²SCAN.", "The remaining notes are on the crystal's structure and ground state.", "r²SCAN puts Cu's and Ag's filled d levels too high, so such a compound's gap is typically 0.6 to 1.1 eV too narrow, and can close."], "caution": "Some of these results are doubtful; see the notes after them.", "values": {"host_band_gap_eV": 1.12, "stable_charges": [1, 0], "further_charges_may_be_stable": true, "transition_levels": [{"charges": "+1/0", "above_valence_band_eV": 1.12, "below_conduction_band_eV": 0.0, "kind": "shallow donor"}]}, "structure": {"cell": {"a": 5.864, "c": 11.209}, "sites": [["Ag", "2a", 0, 0, 0], ["Cu", "2b", 0, 0, 0.5], ["Hg", "2c", 0, 0.5, 0.25], ["Si", "2d", 0, 0.5, 0.75], ["Se", "8g", 0.2034, 0.2641, 0.6251]], "relaxed_in": "r²SCAN", "starting_structure": "a calculated one from the Open Quantum Materials Database"}, "ground_state": {"method": "r²SCAN", "program": "our DFT code", "energy_above_hull_meV_per_atom": 8, "magnetic_order": "none"}, "notes_on_the_results": {"notes": ["Charges from +1 to −1 were calculated, in a supercell of 48 atoms whose images lie 10.8 Å apart. There, at one mean-value k-point, away from Γ, VASP relaxed seven defect structures with PBEsol, and then, with r²SCAN, the best at each charge that the defect held. A relaxation stops, often at its first step in the second functional, once it is predicted to gain under 4 meV more in the first or 8 meV in the second, and that gain is counted. One that runs out of steps may have up to 50 meV left. The size correction (after Kumagai and Oba) uses a static permittivity of 11.9 to 18.4 by axis, from our DFT code's perturbation theory with r²SCAN. That functional gives this crystal a direct gap of only 0.17 eV, so the permittivity is a rough one, from a coarse k-mesh that avoids the points of high symmetry.", "VASP then ran DD-RSH-CAM on two of the defect's structures and on the perfect cell, with the atoms held. Those are the states that were stable in r²SCAN or might become so, and the hybrid hasn't tested any other charge. The valence-band top is the perfect cell's highest level, moved by r²SCAN's step from its k-point to the true top, and the gap of 1.1 eV is DD-RSH-CAM's by our DFT code. These values leave out spin–orbit coupling, which narrows the ground state's gap by 0.04 eV. DD-RSH-CAM's share of exact exchange falls from 100% at short range to 8% at long range, which is the inverse of the crystal's electronic permittivity, and is half way between at 0.4 Å. In our tests DD-RSH-CAM gives Cu₂O its measured gap, but makes those of CuCl, CuBr and CuI 0.5 to 0.8 eV too wide.", "As the Fermi level rises through the gap, the defect's charge goes from +1 to 0. (+1/0) is shallow: no deeper state of its electron was found, and a hydrogen-like model with a calculated band mass of 0.095 free-electron masses binds it by under 0.01 eV. No negative state was found to be stable in the gap.", "Counting from the valence-band top, the study from r²SCAN's energies, in HSE06's gap of 0.8 eV, has (+1/0) shallow, under 0.01 eV from the conduction-band bottom by a hydrogen-like model.", "At a charge of +1, it has 4 Se at 2.93 Å, where Ag had 4 Se at 2.63 Å.", "In DD-RSH-CAM some of the charge is in a band at a charge of 0, so that state is left out.", "At a charge of −1 the extra electrons spread widely from each of the search's usual starting structures that settled in PBEsol, whose conduction band lies too low. So three distorted starting structures were relaxed again at a k-point where that band lies 0.61 eV higher. None gave a settled structure with those electrons localised in the gap. A DX centre isn't ruled out.", "These further numbers aren't settled. A state at a charge of 0 isn't counted, since some of the charge is in a band. If it is counted, then by DD-RSH-CAM's own states, at +1 and 0, (+1/0) lies 0.38 eV inside the conduction band. The energy of so spread an electron depends on the cell. At its one k-point, the perfect crystal's lowest empty level lies 0.73 eV above the conduction-band bottom, and the electron gains up to 0.15 eV by exchange with itself.", "With so narrow a gap in r²SCAN the bands are far from parabolic, so the band mass is rough, and so is a shallow level's depth. Only the nearest neighbours are listed, so longer bonds may be left out."]}, "run_times": {"this_property": ["Our DFT code, r²SCAN DFPT permittivity and Born charges with their ground state (8 atoms, 200 k-points, 12×12×12 k-mesh for the density and further k-points of its own for the field's response): 3.5 min on 16 vCPUs (AMD EPYC).", "Our DFT code, RPA@r²SCAN dielectric matrix at one q-point with its ground state (8 atoms, 4 k-points, 804 empty bands, 150 eV screening cutoff): 19 s on 16 vCPUs (AMD EPYC).", "Our DFT code, DD-RSH-CAM single point (8 atoms, 75 k-points): 65 s on 16 vCPUs (AMD EPYC).", "Our DFT code, DD-RSH-CAM's screened stand-in single point with band energies (8 atoms, 75 k-points, bands at 2 k-points): 59 s on 16 vCPUs (AMD EPYC).", "Our DFT code, r²SCAN single point (8 atoms, 4×4×4 k-mesh): 10 s on 4 vCPUs (AMD EPYC).", "Our DFT code, HSE06 single point with band energies, 2 runs (8 atoms, 75 k-points): 58 s (bands at 2 k-points) and 87 s (bands at 3 k-points) on 16 vCPUs (AMD EPYC).", "Our DFT code, HSE06 single point (8 atoms, 75 k-points): 43 s on 16 vCPUs (AMD EPYC).", "Our DFT code, r²SCAN single point with band energies (8 atoms, 5×5×5 k-mesh, bands at 4 k-points): 13 s on 4 vCPUs (AMD EPYC).", "Our DFT code, r²SCAN DFPT permittivity and Born charges with their ground state (8 atoms, 4×4×4 k-mesh): 3.9 min on 16 vCPUs (AMD EPYC).", "Our DFT code, r²SCAN DFPT Γ-point phonons with their ground state (8 atoms, 4×4×4 k-mesh): 9.1 min on 16 vCPUs (AMD EPYC).", "pydefect, finite-size charge corrections, 7 runs: 2 to 3 s each on 4 vCPUs, summing to 17 s.", "Its runs, timed or not, include those on the perfect crystal, and the semilocal search for the defect's structures."]}}